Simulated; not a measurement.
{"formula": "ZrO2", "space_group": "P4/n", "property": "spin–orbit splittings at the band edges", "method": {"name": "r²SCAN with spin–orbit coupling", "program": "dft", "known_error": "In our tests on 11 semiconductors with no atom heavier than tellurium, r²SCAN's split-off energies were typically 5% under the measured ones (in Carrier and Wei, arXiv:cond-mat/0403409), while its gaps are usually too narrow, and its spin splittings have had only one test against measurement (Sakano et al., arXiv:1205.3005)."}, "notes": ["The bands, and so the gap, were made self-consistent with spin–orbit coupling, with no atom moved.", "The crystal has an inversion, which with time reversal keeps every level twofold, so no band's spins are split.", "Coordinates of k are in the reciprocal axes of the conventional cell.", "The remaining notes are on the crystal's structure and ground state.", "The gap in r²SCAN is typically 20 to 30% too narrow, by our tests."], "values": {"r²SCAN_gap_without_the_coupling_eV": 3.96, "r²SCAN_gap_with_the_coupling_eV": 3.96, "valence_top_at": "near k = (0.25, 0.42, 0)", "conduction_bottom_at": "Z", "valence_spin_splitting_meV": 0, "valence_spin_splitting_coefficient_α_eV_Å": 0, "conduction_spin_splitting_meV": 0, "conduction_spin_splitting_coefficient_α_eV_Å": 0}, "measured": ["Measured on ZrO2 (phase not stated): band gap 5.8 eV.", "Measured on ZrO2 (P21/c): band gap 5.5 eV.", "Measured on ZrO2 (phase not stated): band gap 5.68 eV."], "structure": {"origin_choice": 2, "cell": {"a": 8.081, "c": 5.03}, "sites": [["Zr", "2c", 0.25, 0.25, 0.1819], ["Zr", "8g", 0.0751, 0.6177, 0.2458], ["O", "2a", 0.25, 0.75, 0], ["O", "2b", 0.25, 0.75, 0.5], ["O", "8g", 0.0432, 0.1607, 0.9248], ["O", "8g", 0.0462, 0.36, 0.3885]], "relaxed_in": "r²SCAN", "starting_structure": "a calculated one from the Materials Project"}, "ground_state": {"method": "r²SCAN", "program": "dft", "energy_above_hull_meV_per_atom": 48, "magnetic_order": "none"}, "notes_on_the_results": {"notes": ["Without the coupling, neither edge is a threefold level that lies clear of the other bands, so no split-off energy is given.", "The remaining notes are on the crystal's structure and ground state.", "The crystal lies 48 meV per atom above another structure of this formula, a measured one (COD 2300296) in space group P2_1/c."]}, "run_times": {"this_property": ["r²SCAN+SOC single point with band energies (30 atoms, 24 k-points, with a search for the band edges over many further k-points): 21 s on 16 vCPUs (AMD EPYC)."]}}